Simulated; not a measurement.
{"formula": "BaZn3V2O8(OH)2", "space_group": "R-3m", "property": "point defect", "of": {"defect": "Li on Zn's site"}, "method": {"name": "HSE06 supercell at one k-point, with the atoms held where r²SCAN left them after a search in PBEsol, and corrected for its size", "program": "VASP 6.6.1, with our DFT code for the band gap and the permittivities, and pydefect 0.10.1 for the correction"}, "notes": ["Only the nearest neighbours are listed, so longer bonds may be left out.", "In such a compound of V, HSE06's gap may be too wide as well as too narrow, and the levels' depths err with it.", "The remaining notes are on the crystal's structure and ground state.", "In our tests on thirteen oxides of pentavalent V, the gap in r²SCAN was from 13% narrower than the measured one to 30% wider, and more often wider."], "caution": "Some of these results are doubtful; see the notes after them.", "structure": {"cell": {"a": 5.941, "c": 20.941}, "sites": [["Ba", "3a", 0, 0, 0], ["Zn", "9d", 0.5, 0, 0.5], ["V", "6c", 0, 0, 0.4121], ["O", "6c", 0, 0, 0.2102], ["O", "6c", 0, 0, 0.3326], ["O", "18h", 0.1607, 0.8393, 0.562], ["H", "6c", 0, 0, 0.2577]], "relaxed_in": "r²SCAN", "starting_structure": "a measured one from the Crystallography Open Database"}, "values": {"host_band_gap_eV": 4.66, "stable_charges": [0, -1], "transition_levels": [{"charges": "0/-1", "above_valence_band_eV": null, "below_conduction_band_eV": null}]}, "ground_state": {"method": "r²SCAN", "program": "our DFT code", "energy_above_hull_meV_per_atom": 0, "magnetic_order": "none"}, "notes_on_the_results": {"notes": ["By its imaginary polar vibration the perfect crystal would distort at 0 K, and these numbers are for the undistorted form.", "Charges from +1 to −1 were calculated, in a supercell of 72 atoms whose images lie 9.8 Å apart. There, at one mean-value k-point, away from Γ, VASP relaxed eight defect structures with PBEsol, and then, with r²SCAN, the best at each charge that the defect held. A relaxation stops, often at its first step in the second functional, once it is predicted to gain under 4 meV more in the first or 8 meV in the second, and that gain is counted. One that runs out of steps may have up to 50 meV left. The size correction (after Kumagai and Oba) uses a static permittivity taken as 12 to 54 by axis. In our DFT code's perturbation theory with r²SCAN a polar vibration is imaginary, at 21i cm⁻¹, so the crystal has no static permittivity of its own, and that vibration is taken as real and very soft.", "VASP then ran HSE06 on two of the defect's structures and on the perfect cell, with the atoms held. Those are the states that were stable in r²SCAN or might become so, and the hybrid hasn't tested any other charge. The valence-band top is the perfect cell's highest level, moved by r²SCAN's step from its k-point to the true top, and the gap of 4.7 eV is HSE06's by our DFT code.", "A carrier is widely spread in the hybrid. In so small a cell its exchange with itself and the size correction then make its level too deep, so that isn't settled. In our tests such acceptors came out 0.15 to 0.35 eV deeper than measured.", "As the Fermi level rises through the gap, the defect's charge goes from 0 to −1. (0/−1) isn't settled, and came out 0.17 eV above the valence-band top and 4.49 eV below the conduction-band bottom. No positive state was found to be stable in the gap.", "Counting from the valence-band top, the study from r²SCAN's energies, in the same gap, has (0/−1) not settled.", "At a charge of −1, it has 4 O at 1.88 to 2.13 Å, where Zn had 6 O at 1.94 to 2.18 Å (of which 2 O are now 2.41 to 2.48 Å away). At a charge of 0, with one unpaired electron and 45% of the atoms' spin on six O, it has 4 O at 1.89 to 2.13 Å, where Zn had 6 O at 1.94 to 2.18 Å (of which 2 O are now 2.40 to 2.48 Å away).", "At a charge of 0 a carrier has a wide orbital, which in so small a cell gains up to 0.15 eV too much by exchange with itself, so it may be bound that much less. At a charge of 0 the structure wasn't relaxed in the hybrid, and may spread the hole too far in so polar a crystal, so its level may be deeper."], "on_the_method": {"known_error": "Only two deep acceptors' levels were checked, which were 0.06 and 0.13 eV deeper than measured."}}, "run_times": {"this_property": ["Our DFT code, r²SCAN single point (18 atoms, 50 k-points): 10 s on 4 vCPUs (AMD EPYC).", "Our DFT code, HSE06 single point with band energies (18 atoms, 25 k-points, bands at 3 k-points): 56 s on 16 vCPUs (AMD EPYC).", "Our DFT code, r²SCAN single point with band energies (18 atoms, 108 k-points, bands at 4 k-points): 11 s on 4 vCPUs (AMD EPYC).", "Our DFT code, r²SCAN DFPT Γ-point phonons, permittivity and Born charges with their ground state (18 atoms, 50 k-points, further k-points of its own for the field's response): 32 s on 16 vCPUs (AMD EPYC).", "pydefect, finite-size charge corrections, 19 runs: 2 to 4 s each on 4 vCPUs, summing to 49 s.", "Its runs, timed or not, include those on the perfect crystal, and the semilocal search for the defect's structures."]}}